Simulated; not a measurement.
{"subject": "InGaZnO₄ with Al on 6.25% of the In sites (7.7×10²⁰ cm⁻³)", "series": ["Dopants on 6.25% of the In sites of InGaZnO₄ (7.7×10²⁰ cm⁻³)", "Al on In in InGaZnO₄"], "host": {"name": "InGaZnO₄", "space_group": "R3m", "conventional_vectors_ang": {"a": [-1.655, 2.867, 0.0], "b": [3.311, 0.0, 0.0], "c": [0.0, 0.0, -25.765]}, "about": "Its lattice was relaxed beforehand in our DFT code, with r²SCAN. It's a crystal with its Ga and Zn in separate layers. Real IGZO has those mixed, and in transistors is mostly amorphous.", "conduction_edge_at": "Γ", "valence_edge_at": "0.33 of the way from Γ to Z"}, "cell": {"about": "One neutral dopant in a periodic cell with the undoped lattice, so the dopants form an ordered array, all of them substitutional, with no pairs, clusters or compensating defects. It doesn't show whether so much can be dissolved, or how much of it would be active in a real sample. In particular, one neutral dopant can't form a negative DX centre by taking another's electron.", "formula": "Zn16In15Ga16O64Al", "nearest_dopants_apart_ang": 11.5, "vectors_ang": [[-6.621, 3.823, 8.588], [6.621, 3.823, 8.588], [0.0, 7.646, -8.588]]}, "structure": {"method": "r²SCAN in VASP 6.6.1 (our patched build), on a k-mesh of 3×3×3, through Γ, with our own optimiser. PBEsol first relaxed 6 starts with no symmetry in a cell of 63 atoms: the dopant on its site, with its neighbours moved out or in, with a bond broken in either of two ways, and shaken. r²SCAN then relaxed the lowest few there, each with the symmetry that it nearly had, and the best once more with no symmetry and a bond stretched. The lowest, and up to three others that might be lower at this concentration, were then relaxed in this cell. A form with less symmetry is taken only if it's lower by about 0.03 eV. In r²SCAN, a dopant whose valence differs from the replaced atom's began with a moment, and unless one is given lost it, or was lower without it. A hybrid's own relaxation, which wasn't run, might trap a carrier that this leaves free.", "site": "In site, beside 6 O", "point_group": "3m", "keeps_the_site's_symmetry": true, "dopant's_move_ang": 0.01, "bonds_ang": ["O 1.977", "O 1.977", "O 1.977", "O 1.998", "O 1.998", "O 1.998"], "the_replaced_atom's_bonds_ang": ["O 2.185", "O 2.185", "O 2.185", "O 2.191", "O 2.191", "O 2.191"], "atoms_near_the_dopant_ang": ["Al 0.000 0.000 0.000", "O 1.476 0.852 1.003", "O 0.000 -1.704 1.003", "O -1.476 0.852 1.003", "O 1.479 -0.854 -1.038", "O 0.000 1.707 -1.038", "O -1.479 -0.854 -1.038", "O 0.000 0.000 -3.168", "In 1.624 2.817 -0.006", "In -1.628 -2.814 -0.006", "In -1.624 2.817 -0.006", "In -3.251 -0.002 -0.006", "In 1.627 -2.814 -0.006", "In 3.251 -0.002 -0.006", "Zn 1.626 0.939 2.977", "Zn 0.000 -1.877 2.977", "Zn -1.626 0.939 2.977", "Ga 1.636 -0.944 -2.999", "Ga 0.000 1.889 -2.999", "Ga -1.636 -0.944 -2.999", "O 0.000 0.000 3.627", "O 3.288 -1.898 1.056", "O 0.000 3.796 1.056", "O -3.288 -1.898 1.056", "O 3.300 1.905 -1.050", "O 0.000 -3.810 -1.050", "O -3.300 1.905 -1.050"]}, "lattice_strain": {"method": "r²SCAN in VASP 6.6.1 (our patched build): the doped cell's stress, less the undoped cell's and corrected for the plane waves' cutoff and the forces left on its atoms, over the host's stiffness. This is the strain that would free the cell, to first order, averaged over the dopant's orientations. It includes the free carriers' own effect. The bands below are at the undoped lattice, and the gap's further change is the undoped host's under this strain, in r²SCAN.", "known_error": "Against measured lattices, for 17 dopants in Si, Ge, diamond, GaAs, GaSb and two oxides, the median error in the strain over the dopants' density was 0.25 Å³, or 9%, with every sign right, which passed our check. In those oxides, Nb's in SrTiO₃ was 1% too large, and Sn's in In₂O₃ 37% too small. It has no layered host.", "mean_linear_strain_percent": -0.287, "by_axis_percent": {"across c": -0.393, "along c": -0.073}, "linear_strain_over_the_dopants'_density_ang3": -3.74, "gap's_further_change_eV": 0.028}, "bands": {"method": "Each method is a self-consistent run in VASP 6.6.1 (our patched build) on the structure above, with a Gaussian smearing of 0.08 eV and no spin–orbit coupling. Our own script unfolds its orbitals by projecting them on the host's Bloch states. A doped cell's band edge is where most of the weight of the host's edge state has gone, so the dopant's own states may lie in the gap beyond it. Where the dopant splits degenerate states, an edge or valley is the mean of those that fold onto one k-point of the cell. Changes are from the same cell with no dopant, and an edge's own shift is against the mean potential at the cores of the host's atoms beyond the dopant's neighbours. A share on an atom is that of the weight within all the atoms' spheres. Carriers count as free where over half of their orbital (or 35%, if that gives a whole number of them) lies on the host's few states nearest the edge, or nearly all on its nearest dozen, and the edge itself holds some. Two filled orbitals that share one such state evenly count as one. The plane waves reach 430 eV, with the PAW files Al_GW, Ga_d_GW, In_d_GW, O_GW and Zn_GW. The array folds host states near the conduction edge onto each other, and the dopant's self-consistent potential mixes them. The scattering potential is the root-mean-square matrix element between those that first become nearly level, about 1.09 eV from the edge and 0.60 Å⁻¹ apart, times the cell's volume. Where a second band is nearly level at the same wavevector, the mean includes the element with it too, which may be zero by symmetry. In the Born approximation the rate of scattering between them goes as its square. It isn't a mobility, and says nothing of scattering between other states. It's left out where the dopant mixes them strongly with further levels.", "known_error": "For 11 isovalent dopants in tetrahedral hosts and In₂O₃, HSE06's change of gap, with the lattice free, always had the measured sign, and a median error of 0.02 eV, or 18% (15 to 34% in the meta-GGAs). It missed our check on the differences between one host's dopants. In our tests on F in ZnO and Al in Si, a cutoff of 620 eV with finer grids moved the meta-GGAs' change of gap, Fermi level and mass by at most 1%. For Al in 54 atoms of Si, a finer k-mesh moved HSE06's by 3%, 1% and under 1%. The array's shape matters. For 147 dopants in two shapes of cell, scaled to one concentration, r²SCAN's change of gap differed by a median of 0.012 eV (28% of it), and for one in ten by over 0.04 eV, or more than its own size. ", "r²SCAN, a meta-GGA": {"k_mesh": "3×3×3, through Γ", "spin": "It was run without spin.", "outcome": "It gives no free carriers.", "undoped_gap_eV": 1.746, "gap_change_eV": 0.005, "conduction_edge": {"shift_eV": 0.01, "weight_kept_percent": 100, "on_the_dopant_percent": 0.6}, "valence_edge": {"shift_eV": 0.005, "weight_kept_percent": 98, "on_the_dopant_percent": 0.0}, "gap_between_the_cell's_filled_and_empty_bands_at_the_k_points_run_eV": 1.75, "conduction_band_at_the_level_that_one_electron_for_each_dopant_would_reach": {"slope_over_the_undoped_band's": 0.99, "with_only_the_seven_nearest_put_down_to_the_array": 0.99, "with_the_array's_own_slowing": 0.99, "weight_kept_percent": 99, "on_the_dopant_percent": 0.4, "on_the_replaced_atom_when_undoped_percent": 1.8}, "scattering_potential_for_electrons_eV_ang3": 47.0}, "TASK, a meta-GGA made for band gaps": {"k_mesh": "3×3×3, through Γ", "spin": "It was run without spin.", "outcome": "It gives no free carriers.", "undoped_gap_eV": 2.672, "gap_change_eV": 0.002, "conduction_edge": {"shift_eV": 0.007, "weight_kept_percent": 100, "on_the_dopant_percent": 0.4}, "valence_edge": {"shift_eV": 0.006, "weight_kept_percent": 98, "on_the_dopant_percent": 0.0}, "gap_between_the_cell's_filled_and_empty_bands_at_the_k_points_run_eV": 2.674, "conduction_band_at_the_level_that_one_electron_for_each_dopant_would_reach": {"slope_over_the_undoped_band's": 0.99, "with_only_the_seven_nearest_put_down_to_the_array": 0.99, "with_the_array's_own_slowing": 0.99, "weight_kept_percent": 99, "on_the_dopant_percent": 0.3, "on_the_replaced_atom_when_undoped_percent": 1.7}, "scattering_potential_for_electrons_eV_ang3": 55.0}, "LAK, a meta-GGA made for gaps and bonding": {"k_mesh": "3×3×3, through Γ", "spin": "It was run without spin.", "outcome": "It gives no free carriers.", "undoped_gap_eV": 1.978, "gap_change_eV": 0.001, "conduction_edge": {"shift_eV": 0.006, "weight_kept_percent": 100, "on_the_dopant_percent": 0.6}, "valence_edge": {"shift_eV": 0.005, "weight_kept_percent": 98, "on_the_dopant_percent": 0.0}, "gap_between_the_cell's_filled_and_empty_bands_at_the_k_points_run_eV": 1.979, "conduction_band_at_the_level_that_one_electron_for_each_dopant_would_reach": {"slope_over_the_undoped_band's": 0.99, "with_only_the_seven_nearest_put_down_to_the_array": 0.99, "with_the_array's_own_slowing": 0.99, "weight_kept_percent": 99, "on_the_dopant_percent": 0.4, "on_the_replaced_atom_when_undoped_percent": 1.8}, "scattering_potential_for_electrons_eV_ang3": 49.0}, "no_result": {"HSE06": "It wasn't run in this cell."}, "agreement": "The methods agree on the number of free carriers. At the undoped lattice the gap changes by no more than 0.01 eV in r²SCAN, TASK and LAK."}, "run_times": ["PBEsol relaxation of a doped cell in VASP, 6 runs (63 atoms): 206 to 616 s each on 8 vCPUs (AMD EPYC, Intel Xeon).", "r²SCAN relaxation of a doped cell in VASP, 5 runs (63 to 112 atoms): 1,663 to 3,417 s each on 32 vCPUs (AMD EPYC, Intel Xeon).", "r²SCAN bands of the doped cell in VASP (112 atoms): 2,522 s on 32 vCPUs (Intel Xeon).", "r²SCAN bands of the undoped cell in VASP (112 atoms): 1,329 s on 32 vCPUs (Intel Xeon).", "TASK bands of the doped cell in VASP (112 atoms): 7,429 s on 32 vCPUs (AMD EPYC).", "TASK bands of the undoped cell in VASP (112 atoms): 3,031 s on 32 vCPUs (AMD EPYC).", "LAK bands of the doped cell in VASP (112 atoms): 1,617 s on 32 vCPUs (AMD EPYC).", "LAK bands of the undoped cell in VASP (112 atoms): 1,080 s on 32 vCPUs (Intel Xeon).", "r²SCAN stress of the doped cell in VASP (112 atoms): 1,385 s on 32 vCPUs (Intel Xeon).", "r²SCAN stress of the undoped cell in VASP (112 atoms): 1,818 s on 32 vCPUs (AMD EPYC)."]}